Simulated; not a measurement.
{"formula": "C16H40CuN14", "space_group": "I4/m", "property": "effective masses", "method": {"name": "r²SCAN+rVV10 without spin–orbit coupling or phonons, as the bare bands' conductivity masses, averaged over each edge's carriers at 300 K", "program": "The DFT code and BoltzTraP2 26.3.1"}, "notes": ["A carrier's mass is the harmonic mean over directions.", "The distance to the next band is the least at one k-point, among the states within 0.1 eV of the edge.", "A density-of-states mass is that of one band with both spins which would hold as many carriers.", "The moments are held in their order, which a real crystal may have lost at 300 K. Another order, even of nearly the same energy, can halve or double a heavy mass.", "Values are capped at 50 mₑ. A heavier mass is only rough, and the interpolation's noise can make it far too light.", "Coordinates of k are in the reciprocal axes of the conventional cell.", "The remaining notes are on the crystal's structure and ground state.", "r²SCAN makes azides too stable beside N₂. So an azide can seem stable though the real one would release energy by giving off N₂.", "Without a U, the gap in r²SCAN+rVV10 of a compound with moments on an open d shell can be several times too narrow.", "r²SCAN+rVV10 can choose the wrong magnetic order, or give one to a crystal that really has none."], "caution": "Some of these results are doubtful; see the notes after them.", "values": {"electron_mass_mₑ": "over 50", "electron_masses_by_direction_mₑ": {"in the ab plane": "over 50", "along c": "over 50"}, "electron_density_of_states_mass_mₑ": 15, "effective_density_of_conduction_states_at_300_K_per_cm3": 1.5e+21, "conduction_bottom_at": "zone-boundary point k = (0.5, 0.5, 0)", "distance_to_the_next_conduction_band_of_its_spin_eV": 2.72, "distance_to_the_conduction_bottom_of_the_other_spin_eV": 2.66, "hole_mass_mₑ": "over 50", "hole_masses_by_direction_mₑ": {"in the ab plane": "over 50", "along c": "over 50"}, "hole_density_of_states_mass_mₑ": 13, "effective_density_of_valence_states_at_300_K_per_cm3": 1.2e+21, "valence_top_at": "zone-boundary point k = (0, 0, 1)", "distance_to_the_next_valence_band_of_its_spin_eV": 0.75, "distance_to_the_valence_top_of_the_other_spin_eV": 0.62}, "structure": {"cell": {"a": 10.243, "c": 11.731}, "sites": [["Cu", "2a", 0, 0, 0], ["C", "16i", 0.031, 0.3862, 0.328], ["C", "16i", 0.0622, 0.2593, 0.2683], ["N", "4d", 0, 0.5, 0.25], ["N", "8h", 0.0703, 0.8209, 0], ["N", "8h", 0.1845, 0.7979, 0], ["N", "8h", 0.2307, 0.294, 0], ["H", "16i", 0.019, 0.778, 0.2179], ["H", "16i", 0.0536, 0.6253, 0.3835], ["H", "16i", 0.0849, 0.1879, 0.3344], ["H", "16i", 0.081, 0.6126, 0.1196], ["H", "16i", 0.1471, 0.2674, 0.2126]], "relaxed_in": "r²SCAN+rVV10", "starting_structure": "a measured one from the Crystallography Open Database"}, "ground_state": {"method": "r²SCAN+rVV10", "program": "dft", "energy_above_hull_meV_per_atom": 238, "magnetic_order": "ferromagnetic", "kind_of_order_is_decided_in_this_method": false}, "notes_on_the_results": {"notes": ["Electrons, whose edge lies at the zone-boundary point k = (0.5, 0.5, 0): 4400 mₑ in the ab plane and 31000 along c, with a harmonic mean of 6200. Their density-of-states mass, that of one band with both spins which would hold as many carriers as all their valleys do, is 15.3 mₑ. At the edge's own wavevector, the next band of its spin lies 2.86 eV higher. Among the states within 0.1 eV of the edge, that vertical distance falls to about 2.72 eV. The other spin's edge lies about 2.66 eV higher.", "Holes, whose edge lies at the zone-boundary point k = (0, 0, 1): 520 mₑ in the ab plane and 1100 along c, with a harmonic mean of 640. Their density-of-states mass, that of one band with both spins which would hold as many carriers as all their valleys do, is 13.1 mₑ. At the edge's own wavevector, the next band of its spin lies 0.80 eV lower. Among the states within 0.1 eV of the edge, that vertical distance falls to about 0.75 eV. The other spin's edge lies about 0.62 eV lower.", "HSE06 puts the conduction bottom at zone-boundary point k = (0, 0, 1), so the electrons' masses may differ from these.", "The gap of these bands, 1.16 eV, is well under HSE06's, 2.65, but HSE06 can overstate the gaps of such compounds, so either may be the nearer.", "The remaining notes are on the crystal's structure and ground state.", "Its volume ends 7% smaller than in the measured structure from which it began. The calculation leaves out thermal and zero-point expansion.", "The magnetic order is undecided, since the lowest states are too close to rank with confidence. The spins lie 9.3 Å or more apart and hardly couple, so they would be paramagnetic at all but the lowest temperatures."], "on_the_method": {"known_error": "We have no test on magnets or on crystals of molecules or on bands as narrow as its electrons' and holes', whose masses depend strongly on the functional, and whose real carriers often hop as small polarons."}}, "run_times": {"this_property": ["r²SCAN+rVV10 single point with band energies, 4 runs (71 atoms, 4×4×4 k-mesh, spin-polarised): from 20 s (bands at 28 k-points) to 1.9 min (bands at 320 k-points) on 16 vCPUs, summing to 4.2 min.", "BoltzTraP2, band interpolation and Boltzmann transport (71 atoms, 2 bands, 18 irreducible k-points): 2 s on 4 vCPUs (Intel Xeon).", "Together these used 68 vCPU-minutes."]}}